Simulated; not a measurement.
{"formula": "PbCrPuO6", "space_group": "P-31c", "property": "orbital make-up of the electronic states", "method": {"name": "r²SCAN+U (U = 1 eV on Cr and 1 eV on Pu), with Löwdin's projections of the states", "program": "dft", "known_error": "We haven't tested it with a U on an f shell, and without a U another choice of orbitals often changes a share by 10 to 60% of itself, and typically moves a centre by 0.1 eV, or by 0.3 for an early metal's d and 0.7 for a metal's p."}, "notes": ["The DFT code projects the states on free atoms' orbitals, made orthogonal by Löwdin's method, and our own script averages over energy, so counts and shares are approximate.", "A shell's centre is the mean energy of the middle 80% of its filled states, over all its element's atoms, and its marks are the means around their 10% and 90% points. Its count includes its share of the bonds, so a formally empty shell has one too.", "What a shell has below the lowest energy that is counted, as in the 2s bands of N, O and F, is left out, so its count can be short.", "Energies are from the valence-band top, and states are counted down to −12 eV, or −17 for Pb 6s. A shell may have gaps between its marks, so its centre is a mean and needn't be a level. Weight in a distant band can pull a mark far out, and the centre too.", "The U lowers the filled states of the shell that it acts on and raises the empty ones, so these figures depend on its size.", "In reality the 5f states of Pu are much changed by spin–orbit coupling and by correlation, which are left out, so their figures are only a rough guide.", "The shares of the highest filled and the lowest empty state are means over any states that are degenerate with them. Those within 0.3 eV can differ, since a flatter band nearby can outweigh that state.", "The rest of the states lies in shells that aren't named, such as most elements' outer s, or in no orbital, as between the atoms. Most metals' empty p shells aren't projected on, so their neighbours' counts and shares take in part of that weight.", "The d shell of Pu is wide enough to take in part of the neighbours' states, so its weight in the filled states can be too high.", "These states are calculated without spin–orbit coupling, which would split Pb 6p.", "The remaining notes are on the crystal's structure and ground state.", "In our tests on oxides, the gap in r²SCAN with a U missed measured ones by 0.5 eV on average, and was about as often too wide as too narrow.", "With spin–orbit coupling a gap in r²SCAN+U is usually too narrow, so it needn't be nearer the real one than the gap without.", "r²SCAN+U can choose the wrong magnetic order, or give one to a crystal that really has none."], "caution": "The crystal's structure or ground state is in some doubt; see the notes after the results.", "structure": {"cell": {"a": 5.284, "c": 10.749}, "sites": [["Pb", "2b", 0, 0, 0], ["Cr", "2c", "1/3", "2/3", 0.25], ["Pu", "2d", "2/3", "1/3", 0.25], ["O", "12i", 0.0062, 0.3712, 0.1492]], "relaxed_in": "r²SCAN+U (U = 1 eV on Cr and 1 eV on Pu)", "starting_structure": "a calculated one from the Alexandria database"}, "values": {"filled_shells": {"Pb 6s": {"electrons_per_atom": 1.8, "centre_eV": -5.55, "lower_mark_eV": -7.4, "upper_mark_eV": -0.9}, "Pb 6p": {"electrons_per_atom": 0.7, "centre_eV": -3.91, "lower_mark_eV": -5.2, "upper_mark_eV": -1.4}, "Cr 3d": {"electrons_per_atom": 4.1, "centre_eV": -2.41, "lower_mark_eV": -4.8, "upper_mark_eV": -0.2}, "Pu 6d": {"electrons_per_atom": 1.6, "centre_eV": -4.43, "lower_mark_eV": -6.1, "upper_mark_eV": -2.3}, "Pu 5f": {"electrons_per_atom": 4.7, "centre_eV": -2.7, "lower_mark_eV": -4.3, "upper_mark_eV": -1.1}, "O 2p": {"electrons_per_atom": 4.6, "centre_eV": -3.27, "lower_mark_eV": -5.0, "upper_mark_eV": -1.4}}, "shares_within_0.3_eV_of_the_valence_band_top_percent": {"Cr 3d": 46, "O 2p": 39, "Pu 5f": 8, "Pb 6s": 2, "Pb 6p": 1, "Pu 6d": 1, "the rest": 3}, "shares_within_0.3_eV_of_the_conduction_band_bottom_percent": {"Pu 5f": 74, "O 2p": 20, "Cr 3d": 3, "Pb 6p": 1, "the rest": 3}, "shares_of_the_highest_filled_state_percent": {"O 2p": 47, "Cr 3d": 42, "Pu 5f": 7, "Pu 6d": 1, "the rest": 4}, "shares_of_the_lowest_empty_state_percent": {"Pu 5f": 77, "O 2p": 12, "Cr 3d": 4, "Pb 6p": 4, "the rest": 3}, "other_spins_edge_below_the_valence_band_top_eV": 0.47, "other_spins_edge_above_the_conduction_band_bottom_eV": 0.59, "top_and_bottom_have_opposite_spins": false}, "ground_state": {"method": "r²SCAN+U", "program": "dft", "energy_above_hull_meV_per_atom": 248, "magnetic_order": "ferromagnetic", "kind_of_order_is_decided_in_this_method": false}, "notes_on_the_results": {"notes": ["The remaining notes are on the crystal's structure and ground state.", "The ground state's moments on plutonium are the spins alone, without the orbital moments that spin–orbit coupling brings. The real moments on plutonium, and their order, may be quite different, or they may vanish.", "The magnetic order is undecided, since the lowest states are too close to rank with confidence.", "The gap depends on the order: in r²SCAN+U and on the same k-points, another state, with opposed spins and no net moment, has a gap that is 0.09 eV wider.", "The electrons with a U may settle in several states, and this is the lowest that a search found in this cell."]}, "run_times": {"this_property": ["r²SCAN+U single point with density of states (18 atoms, 147 k-points, 864-point k-mesh for the density of states, spin-polarised): 59 s on 16 vCPUs (Intel Xeon)."]}}